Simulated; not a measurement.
{"formula": "Os2Al3", "space_group": "I4/mmm", "property": "optical response and colour of a metal", "method": {"name": "r²SCAN", "program": "dft", "known_error": "In our tests on 21 metals, its reflectance near 633 nm missed the measured one by 4 percentage points in the median, but by 19 to 28 in copper, TiN and AuAl₂, and in an earlier test by 38 in VN."}, "notes": ["The spectrum is that of independent particles, without local fields or spin–orbit coupling. The free electrons' damping isn't calculated, but taken as 0.1 eV. The transitions between bands are smeared by 0.1 eV, and their lifetimes, which would smooth peaks and dips, are left out.", "A reflectance is a flat surface's at normal incidence, and the colour is that of its mirror reflection in daylight. They and ε are means over polarisations. The film is free-standing and has that mean ε, and the sunlight is AM1.5G. The sphere is far smaller than the wavelength, and a value for a range is a mean over photon energy.", "The lowest plasmon is taken as the first energy at which ε₁ rises through zero with an ε₂ under 2, or under 5 if that zero is sharp. The strongest peak of energy loss can lie far higher."], "values": {"unscreened_plasma_energy_of_free_electrons_eV": 4.4, "least_unscreened_plasma_energy_over_polarisations_eV": 2.55, "polarisation_of_plasmon_and_onset": "across c", "lowest_plasmon_eV": 1.44, "interband_onset_eV": null, "width_of_clear_window_above_plasmon_eV": 0.0, "reflectance_percent": {"450 nm": 38, "550 nm": 38, "633 nm": 33, "650 nm": 32}, "permittivity_at_633_nm": {"ε1": 10, "ε2": 10}, "interband_ε2": {"0.5 eV": 23, "0.75 eV": 4.6, "1 eV": 2.8, "1.25 eV": 3.8, "1.5 eV": 6.3, "2 eV": 9.9, "3 eV": 9.8, "5 eV": 11}, "colour_CIELAB": {"L*": 67, "a*": -4, "b*": -1, "C*": 4}, "sunlight_absorbed_by_an_opaque_piece_percent": 55, "daylight_through_a_10_nm_film_percent": 38, "width_of_hyperbolic_range_eV": 0.68, "absorption_of_a_small_sphere_in_water_um2_per_um3": {"400 to 700 nm": 7.8, "700 to 1350 nm": 11}, "mean_interband_ε2_from_800_to_2500_nm": 6.0}, "structure": {"cell": {"a": 3.106, "c": 14.168}, "sites": [["Os", "4e", 0, 0, 0.3933], ["Al", "2a", 0, 0, 0], ["Al", "4e", 0, 0, 0.1958]], "relaxed_in": "r²SCAN", "starting_structure": "a calculated one from the Materials Project"}, "ground_state": {"method": "r²SCAN", "program": "dft", "energy_above_hull_meV_per_atom": 12, "magnetic_order": "none"}, "notes_on_the_results": {"notes": ["The free electrons' plasma energy is 4.40 eV (5.1 across c and 2.6 along c). The plasmon is given for light polarised across c, where the crystal conducts best. With the transitions between bands, the lowest plasmon lies at 1.44 eV, where that polarisation's ε₁ rises through zero and ε₂, with the free electrons' part, is 3.1. With such a loss a zero counts only if its width is under a fifth of its energy, and this one's width is 0.27 eV, which depends on the assumed damping. By axis, the lowest plasmons are: 1.44 eV across c and none under 8 eV (a zero at 0.57 eV is too damped) along c.", "Up to 8 eV, the mean ε₂ of the transitions between bands has local peaks of 16 at 4.0 eV and 13 at 6.9 eV. For light polarised across c, the ε₂ of the transitions between bands is already over 1 at 0.3 eV, the lowest energy that is looked at, so no onset is given. It is over 1 at the plasmon, so no clear window, in which it would stay under 1, opens there.", "At 633 nm, by axis, ε is 7.3 + 2.8i across c and 16 + 25i along c. Depending on the polarisation, it reflects 23% across c and 52% along c, a contrast of 29 points.", "Between 0.5 and 5 eV, a small sphere of it in water absorbs with its most prominent peak at 1.32 eV, where its cross-section for each volume is 30 μm² per μm³ and ε is −3.2 + 3.1i for the polarisation that absorbs most. The sphere's plasmon needs ε₁ near −3.5 and a small ε₂.", "From 0.64 eV to 1.32 eV the crystal is hyperbolic: ε₁ is negative for one polarisation and positive for another, and in both larger in size than ε₂. The loss matters least at 0.84 eV, where ε is −31 + 8.4i across c and 15 + 2.6i along c. Its lower end is set by the positive ε₁, and just beyond it ε is 4.0 + 4.8i along c. Its upper end is set by the negative ε₁, and just beyond it ε is −2.9 + 3.1i across c.", "The remaining notes are on the crystal's structure and ground state.", "Spin–orbit coupling takes the ground state's density of states at the Fermi level from 0.29 to 0.36 per eV per atom."]}, "run_times": {"this_property": ["r²SCAN single point with independent-particle optics (5 atoms, 800 k-points, 32 empty bands): 5.3 min on 4 vCPUs (AMD EPYC)."]}}